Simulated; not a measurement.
{"formula": "Sr3P6O6N8", "space_group": "P-3", "property": "point defect", "of": {"defect": "O vacancy"}, "method": {"name": "r²SCAN supercell at one k-point, searched from several starting structures in PBEsol, corrected for its size, and set against HSE06's band edges", "program": "VASP 6.6.1, with our DFT code for the band edges and the permittivity, and pydefect 0.10.1 for the correction", "known_error": "Seven anion vacancies' levels were 0.6 eV from measured ones on average; formation energies were 0.5 eV off for Schottky and Frenkel pairs, nearly all in halides, and a like calculation of neutral oxygen vacancies was 0.8 eV off."}, "notes": ["Charges from +2 to −2 were calculated, in a supercell of 69 atoms whose images lie 9.5 Å apart. There, at one mean-value k-point, away from Γ, VASP relaxed ten defect structures with PBEsol, and then, with r²SCAN, the best at each charge that the defect held. A relaxation stops, often at its first step in the second functional, once it is predicted to gain under 4 meV more in the first or 8 meV in the second, and that gain is counted. One that runs out of steps may have up to 50 meV left. The size correction (after Kumagai and Oba) uses a static permittivity of 9.9 to 12.9 by axis.", "The remaining notes are on the crystal's structure and ground state.", "The gap in r²SCAN is typically 20 to 30% too narrow, by our tests."], "caution": "Some of these results are doubtful; see the notes after them.", "values": {"host_band_gap_eV": 6.01, "stable_charges": [2, 1, 0], "further_charges_may_be_stable": true, "transition_levels": [{"charges": "+2/+1", "above_valence_band_eV": 0.62, "below_conduction_band_eV": 5.39}, {"charges": "+1/0", "above_valence_band_eV": 1.2, "below_conduction_band_eV": 4.82}], "formation_energy_with_fermi_level_at_valence_band_top_eV": {"+2": -0.71, "+1": -0.09, "0": 1.1}, "formation_energy_with_fermi_level_in_mid_gap_eV": 1.1, "growth_for_these_energies": {"chemical_potentials_from_elements_at_0_K_eV": {"O": -3.75}, "in_equilibrium_with": ["elemental P", "solid SrP₂N₄ from the Materials Project", "solid Sr₃(PO₄)₂ from the Materials Project"]}, "unpaired_electrons": {"+2": 0, "+1": 1, "0": 0}}, "structure": {"cell": {"a": 7.312, "c": 6.031}, "sites": [["Sr", "1a", 0, 0, 0], ["Sr", "2d", "1/3", "2/3", 0.1158], ["P", "6g", 0.176, 0.3982, 0.6104], ["O", "6g", 0.0739, 0.3641, 0.8387], ["N", "2d", "1/3", "2/3", 0.58], ["N", "6g", 0.0275, 0.3302, 0.3942]], "relaxed_in": "r²SCAN", "starting_structure": "a measured one from the Crystallography Open Database"}, "ground_state": {"method": "r²SCAN", "program": "our DFT code", "energy_above_hull_meV_per_atom": 0, "magnetic_order": "none"}, "notes_on_the_results": {"notes": ["Aligned by the mean electrostatic potential, HSE06's valence-band top lies 0.63 eV below r²SCAN's, and its conduction-band bottom 0.24 eV above r²SCAN's, whose gap is 5.14 eV with the supercell's settings. Unless it is said below, a deep level stays put while those edges move, so its depth changes by that edge's shift.", "At a charge of +2, its nearest P (at first 1.53 Å away) moves about 0.45 Å outwards. At a charge of +1, with one unpaired electron and 86% of the atoms' spin on one P and three N, its nearest P (at first 1.53 Å away) moves about 0.1 Å outwards. At a charge of 0, its nearest P (at first 1.53 Å away) moves about 0.15 Å inwards. At a charge of −2, one P atom nearby moves 1.0 Å, and then has 2 N at 1.70 to 1.78 Å.", "By these energies the crystal can't form from N₂ and O₂ at 1000 K and 1 bar (−1.03 eV for N and −1.10 eV for O), so the growth that needs the least of those gases is taken, whether or not it is the best.", "The following capture's numbers are only for information, and aren't settled, since the energy of one of its two charges isn't. At a charge of −2 the defect can capture a hole from the valence-band top, which frees 4.28 eV. The atoms then move, by 2.8 amu^½ Å in mass-weighted distance, and give 0.96 eV to phonons, so the emission peaks at 3.32 eV. Of that relaxation, 0.39 eV is the correction for the cell's size, mostly for the ions' polarisation beyond it. The motion and its forces are only those within the cell. By the forces that set off that motion, the phonons' mean energy is 77 meV, and so the Huang–Rhys factor is 12. That makes the band 0.64 eV wide at half its height in the cold, and 0.67 eV at 300 K. The two states' parabolas cross 2.9 eV up, which is the classical barrier to capture without light. Any error in HSE06's gap passes into these energies. This capture is at the level (−1/−2), 4.28 eV above the valence-band top and 1.73 eV below the conduction-band bottom. That isn't among the levels above, since the state at a charge of −1 misses being stable by 0.06 eV where it comes nearest. In that state, with one unpaired electron and 55% of the atoms' spin on one P, its nearest P (at first 1.53 Å away) moves about 0.15 Å inwards.", "At a charge of −2, but for the move of the conduction-band bottom to HSE06's, electrons are bound hardly more deeply than in the perfect crystal, if at all, and may lie on the host. So that charge isn't counted. With the Fermi level at the conduction-band bottom, N on O's site and a distant vacancy of N together cost 2.8 eV less, so there this vacancy may turn into such a pair. At a charge of +2, the P that has lost its O may regain a fourth bond by sharing an anion from nearby. Two thirds of such vacancies relaxed to that form in our runs, but no starting structure had it, and this one may have missed it. Of eight that missed it and were repeated in a larger supercell, two reached it there, in zircon-type YVO₄ and ScVO₄, and their energies fell by 1.7 and 1.0 eV. So here the energy at +2 may be too high, and a level too low or missing. Whether a charge more negative than 0 is stable isn't known, since that turns on an energy that this method can't give.", "These numbers aren't settled, and are only for information. With the Fermi level at the valence-band top, the formation energy came out at 5.50 eV at a charge of −1 and 9.78 eV at −2. Counted from the valence-band top, the runs put the level (0/−2) at 4.34 eV.", "With the Fermi level less than 0.36 eV above the valence-band top its energy is below zero, so it would form until it had pushed the Fermi level back.", "The level (+2/+1) lies inside r²SCAN's own valence band, and would leave the gap if it moved with that edge to HSE06's. Only the nearest neighbours are listed, so longer bonds may be left out. HSE06 often makes so wide a gap too narrow, by a few tenths of an eV or, in the widest, by over 2 eV, so levels may lie further from one edge or both than is given, and one just inside the true gap may be missed. The edges' error also passes into the formation energies of charged states, and of those with a shallow or localised carrier."]}, "run_times": {"this_property": ["Our DFT code, r²SCAN single point (23 atoms, 4×4×4 k-mesh): 12 s on 4 vCPUs (AMD EPYC).", "Our DFT code, HSE06 single point with band energies (23 atoms, 3×3×3 k-mesh, bands at 2 k-points): 49 s on 16 vCPUs (AMD EPYC).", "Our DFT code, r²SCAN single point with band energies (23 atoms, 80 k-points, bands at 4 k-points): 10 s on 4 vCPUs (AMD EPYC).", "Our DFT code, r²SCAN DFPT Γ-point phonons, permittivity and Born charges with their ground state (23 atoms, 4×4×4 k-mesh, further k-points of its own for the field's response): 53 s on 16 vCPUs (AMD EPYC).", "pydefect, finite-size charge corrections, 14 runs: 2 to 3 s each on 4 vCPUs, summing to 30 s.", "Its runs, timed or not, include those on the perfect crystal, and any on an element, but not those behind its hull of competing phases."]}}